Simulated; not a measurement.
{"formula": "DyRh2Si2", "space_group": "I4/mmm", "property": "vacancy", "of": {"defect": "Si vacancy", "charge": 0}, "method": {"name": "r²SCAN supercell, relaxed in a fixed cell", "program": "our DFT code", "known_error": "In 25 pure metals the vacancy's energy was 0.3 eV from the measured one on average and up to 1.1 eV off; no alloy or metallic compound was checked, and of magnetic compounds only two oxides, whose O vacancies were 0.3 and 0.9 eV too high."}, "notes": ["It is in a supercell of 60 atoms that repeats every 9.9 Å.", "The 4f electrons of Dy are held in the core, so their moments are left out, and their number can't change beside a vacancy.", "In the compound the chemical potential of Si is at most its element's, and wherever it is lower, the vacancy costs less by as much.", "The remaining notes are on the crystal's structure and ground state.", "Dy is calculated as trivalent, with its 4f electrons held in the core, so their moment and levels are left out. Its PAW file is pslibrary's, regenerated with an added f projector that was set by agreement with VASP."], "values": {"formation_energy_with_its_atom_put_in_its_element_eV": 3.29, "the_same_with_no_atom_moved_eV": 3.49, "element_as": "Si (space group Fd-3m)", "change_of_net_moment_without_4f_moments_muB": 0.0}, "structure": {"cell": {"a": 4.034, "c": 9.937}, "sites": [["Dy", "2a", 0, 0, 0], ["Rh", "4d", 0, 0.5, 0.25], ["Si", "4e", 0, 0, 0.3778]], "relaxed_in": "r²SCAN", "starting_structure": "a calculated one from the Materials Project"}, "ground_state": {"method": "r²SCAN", "program": "our DFT code", "energy_above_hull_meV_per_atom": 0, "magnetic_order_without_4f_moments": "none"}, "notes_on_the_results": {"notes": ["Relaxing moves the nearest atoms: 4 Rh by 0.01 Å outwards; 1 Si by 0.01 Å outwards.", "A learned potential (PET-OMat) gave DFT its first guess, and found no other low minimum by pushing the atoms around this vacancy."]}, "run_times": {"this_property": ["The learned potential PET-OMat, relaxations of a supercell with a vacancy (59 atoms, 1 defect position): 39 s on 16 vCPUs (AMD EPYC).", "Our DFT code, r²SCAN relaxation in a fixed cell, 2 runs (16 k-points, 4 steps): 46 s (59 atoms) and 50 s (60 atoms) on 16 vCPUs (Intel Xeon).", "Our DFT code, r²SCAN single point, 4 runs (59 atoms): from 29 s (16 k-points) to 3.5 min (144 k-points) on 16 vCPUs (Intel Xeon), summing to 6.8 min.", "Our DFT code, r²SCAN single point, 2 runs (5 atoms): 8 s (192 k-points) and 17 s (1,728 k-points) on 4 vCPUs (Intel Xeon).", "Together these used 2.5 vCPU-hours.", "Its runs, timed or not, include those on the perfect crystal, but not any shared ones behind its element's energy."]}}